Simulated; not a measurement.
{"property": "formation energy and charge levels of a defect in a 2D semiconductor or insulator", "host": "monolayer WSe₂ (2H) under 2% biaxial compression", "formula": "WSe2", "defect": "an adatom of C", "symbol": "C_ad", "series": ["Adatoms on monolayer WSe₂ under 2% biaxial compression, with what is put in changing", "C_ad in monolayer WSe₂, with the biaxial strain changing"], "method": "Plane-wave PAW DFT in our DFT code, on a free-standing monolayer that repeats only in its plane, with no symmetry and no vibrations. r²SCAN+rVV10 made 92 rough relaxations in a cell of 48 sites at one k-point, from different sites, remade bonds, random moves and net spins, and from the lowest neutral shapes among 120 relaxations in a learned potential. The search had no starts from the learned potential PET-MAD. In 3,051 other cases its starts gave a neutral form over 0.1 eV (4% of a typical gap) below the other first starts' in 1.0%, and such a form of another defect in 2.4%. That test covered only neutral states. r²SCAN+rVV10 relaxed the lowest few at each charge in the main cell of 108 sites at Γ, and HSE06, which has no dispersion here, relaxed the lowest few of those, and each charge's shape at the next. r²SCAN+rVV10 also tried HSE06's lowest. rev-vdW-DF2 relaxed only r²SCAN+rVV10's lowest, or failing that HSE06's. Each of these three functionals has its own lattice, which is strained and held. Forces were brought under 0.025 eV/Å. The charges from −2 to +2 were tried. The screened hybrid is a single point on HSE06's structure. It is r²SCAN with a share of exact exchange that follows the sheet's calculated screening, from 7% at short range to 100% at long range. Spin–orbit coupling is only in the values that name it, which are single points with any moment along the normal. Each listed charge's lowest state in the main cell was tested by our DFT code's search for lower electronic states. A charged cell is corrected to a lone defect by our own form of the dielectric-slab correction (after Komsa and others, Phys. Rev. X 4, 031044), with r²SCAN+rVV10's static polarisabilities and the far atoms' potentials.", "lab_check_and_known_error": "This kind missed its lab check for levels, sites and ionisation energies, and passed it for the type of doping. The levels were measured by tunnelling in Mo and W dichalcogenides on substrates, while these sheets are free, and are themselves uncertain by 0.1 to 0.35 eV. With spin–orbit shifts added, HSE06's one-electron levels missed 21 measured depths by 0.30 eV on average (14% of the gap, against a mark of 10%), mostly by being shallower, and ordered 87% of clearly different pairs rightly. Its charge transition levels missed 12 by 0.29 eV (15%), the screened hybrid's by 0.27 (14%), and both ordered only 55% rightly. HSE06 had the measured type of doping in 24 of 26 cases, and the site, shape or spin in 10 of 14, some of them measured on thicker crystals, and two hosts' ionisation energies missed by 3% on average. Before doubtful measurements were set aside those were 25 of 29, 10 of 15 and, for three hosts, 6%. No formation energy was checked against a measurement. In r²SCAN+rVV10, and mostly in Mo and W dichalcogenides, a cell about twice as large moved formation energies and levels by 0.02 eV on average (under 1% of the mean energy or gap), though a shallow carrier's can move by 0.2. In that functional VASP repeated 49 formation energies to 0.02 eV on average (0.7% of their mean size), and 99 levels to under 0.01 eV (0.3% of the gap). In 59 cases from across this kind, a search with three times the starts found an HSE06 state that was over 0.1 eV lower (4% of a typical gap) at 10 of 195 charges, by up to 0.85 eV, though at none in a Mo or W dichalcogenide.", "definitions": "A defect counts as named while its guests stay near their sites and no other atom leaves its own by most of a bond. Other defects of the same atoms, such as swaps, weren't searched in full. Charge transition levels are thermodynamic, between the lowest shapes and spins found at each charge, and include the weakly screened energy of charging a sheet in vacuum. Of the band gaps, only the screened hybrid's and G₀W₀'s have that energy too, so a level just beyond another method's edge (a negative depth) can be inside a free sheet's gap. The screened hybrid's depths can be a few tenths of an eV too large, as its gap is mostly wider than G₀W₀'s and lacks spin–orbit coupling. A substrate or a dielectric would narrow the gap, and make donors and acceptors shallower. A carrier spreads over the cell if its mean weight on the outer half of the atoms is over 60% of that on all. A charge that is only such a carrier isn't counted, and a method that doesn't hold a charge has no value for its levels. A defect that is positive at mid-gap acts as a donor, and one that is negative as an acceptor, while a neutral one may still be a deep trap. There two charges are given where a level lies within 0.1 eV, and a neutral defect's spread carrier counts as given up. The screening length is 2π times the in-plane polarisability. One-electron levels are Kohn–Sham eigenvalues above that method's valence band, aligned by the far atoms with no charge correction. They're among the ten bands on either side of the last filled one, less those that spread over the cell. Without spin or spin–orbit coupling each holds two electrons. HSE06's solid reservoirs have r²SCAN+rVV10's cells, which are scaled to its own minimum unless they hold layers, chains or molecules. In a limit that is rich in one of the host's elements, the monolayer sets the other's, and no further compound is considered. A method in which the monolayer is unstable against its elements has no such limits. Heights count from the bent sheet, and nearest atoms are in Å from the defect's middle, with z along the normal. Moments are Hirshfeld's. A small v is a vacancy.", "notes": ["In HSE06 and r²SCAN+rVV10 neutral C_ad is metastable, since the same atoms are lower as another defect, which is described at the end. No barrier between them was calculated, and no other neutral value is of that form.", "In HSE06 the level to the charge -2 lies well inside the conduction band, and isn't listed.", "In HSE06 the charge -1 is stable over less than 0.15 eV, which is within the method's error."], "host_values": {"lattice_constants_Å": {"HSE06": [3.221], "r²SCAN+rVV10": [3.233], "rev-vdW-DF2": [3.238]}, "bonds_in_HSE06_Å": {"W–Se": [2.51]}, "band_gap_eV": {"HSE06": 2.15, "screened hybrid": 2.67, "r²SCAN+rVV10": 1.77, "rev-vdW-DF2": 1.55, "r²SCAN+rVV10 with spin–orbit coupling": 1.42}, "valence_band_from_the_vacuum_eV": {"HSE06": -5.4, "screened hybrid": -5.7, "r²SCAN+rVV10": -5.26, "rev-vdW-DF2": -5.24, "r²SCAN+rVV10 with spin–orbit coupling": -5.03}, "static_screening_length_in_r²SCAN+rVV10_Å": 43.5, "formation_energy_eV_per_formula_unit": {"HSE06": -1.9, "r²SCAN+rVV10": -1.58, "rev-vdW-DF2": -1.44}}, "formation_energy_when_neutral_eV": {"caution": "Some of these results are doubtful; see the notes after them.", "from graphite": {"HSE06": 6.02, "r²SCAN+rVV10": 5.97, "rev-vdW-DF2": 5.75}, "notes_on_the_results": {"caution": ["At the charge 0 the same atoms were 2.8 eV lower as another defect, in HSE06, which isn't counted."]}}, "energy_released_as_the_free_neutral_atom_joins_the_sheet_eV": {"HSE06": 1.66, "r²SCAN+rVV10": 1.74, "rev-vdW-DF2": 2.06}, "charge_with_the_Fermi_level_at_mid_gap": {"HSE06": "0", "screened hybrid": "0", "r²SCAN+rVV10": "0", "rev-vdW-DF2": "0"}, "charges_stable_within_the_gap": {"HSE06": [1, 0, -1], "screened hybrid": [2, 1, 0, -1]}, "charge_transition_levels": [{"transition": "(+2/+1)", "caution": "Some of these results are doubtful; see the notes after them.", "from_the_vacuum_eV": {"HSE06": -5.5, "screened hybrid": -5.52, "r²SCAN+rVV10": -5.51, "rev-vdW-DF2": -5.54, "r²SCAN+rVV10 with spin–orbit coupling": -5.49}, "above_the_valence_band_eV": {"HSE06": -0.09, "screened hybrid": 0.18, "r²SCAN+rVV10": -0.25, "rev-vdW-DF2": -0.3, "r²SCAN+rVV10 with spin–orbit coupling": -0.47}, "below_the_conduction_band_eV": {"HSE06": 2.24, "screened hybrid": 2.49, "r²SCAN+rVV10": 2.01, "rev-vdW-DF2": 1.85, "r²SCAN+rVV10 with spin–orbit coupling": 1.89}, "notes_on_the_results": {"caution": ["At the charge +2 the same atoms were 1.1 eV lower as another defect, in r²SCAN+rVV10's rough search, which isn't counted. At the charge +1 the same atoms were 2.0 eV lower as another defect, in r²SCAN+rVV10's rough search, which isn't counted."]}}, {"transition": "(+1/0)", "caution": "Some of these results are doubtful; see the notes after them.", "from_the_vacuum_eV": {"HSE06": -4.58, "screened hybrid": -4.62, "r²SCAN+rVV10": -4.62, "rev-vdW-DF2": -4.65, "r²SCAN+rVV10 with spin–orbit coupling": -4.61}, "above_the_valence_band_eV": {"HSE06": 0.83, "screened hybrid": 1.08, "r²SCAN+rVV10": 0.64, "rev-vdW-DF2": 0.59, "r²SCAN+rVV10 with spin–orbit coupling": 0.42}, "below_the_conduction_band_eV": {"HSE06": 1.32, "screened hybrid": 1.58, "r²SCAN+rVV10": 1.12, "rev-vdW-DF2": 0.96, "r²SCAN+rVV10 with spin–orbit coupling": 1.0}, "notes_on_the_results": {"caution": ["At the charge +1 the same atoms were 2.0 eV lower as another defect, in r²SCAN+rVV10's rough search, which isn't counted. At the charge 0 the same atoms were 2.8 eV lower as another defect, in HSE06, which isn't counted."]}}, {"transition": "(0/-1)", "caution": "Some of these results are doubtful; see the notes after them.", "from_the_vacuum_eV": {"HSE06": -3.38, "screened hybrid": -3.46, "r²SCAN+rVV10": -3.55, "rev-vdW-DF2": -3.76, "r²SCAN+rVV10 with spin–orbit coupling": -3.56}, "above_the_valence_band_eV": {"HSE06": 2.02, "screened hybrid": 2.23, "r²SCAN+rVV10": 1.71, "rev-vdW-DF2": 1.47, "r²SCAN+rVV10 with spin–orbit coupling": 1.46}, "below_the_conduction_band_eV": {"HSE06": 0.13, "screened hybrid": 0.43, "r²SCAN+rVV10": 0.05, "rev-vdW-DF2": 0.07, "r²SCAN+rVV10 with spin–orbit coupling": -0.04}, "notes_on_the_results": {"caution": ["At the charge 0 the same atoms were 2.8 eV lower as another defect, in HSE06, which isn't counted."]}}], "agreement_of_the_methods": "HSE06, r²SCAN+rVV10 and rev-vdW-DF2 agree on the sign of the formation energy from the elements, and span 0.27 eV, or 4% of the largest. HSE06, screened hybrid, r²SCAN+rVV10 and rev-vdW-DF2 agree on its charge at mid-gap. From the vacuum, the 4 functionals' (+2/+1) levels span 0.04 eV, or 2% of HSE06's gap. From the vacuum, the 4 functionals' (+1/0) levels span 0.07 eV, or 3% of HSE06's gap. From the vacuum, the 4 functionals' (0/-1) levels span 0.38 eV, or 18% of HSE06's gap.", "states": [{"charge": 2, "method": "HSE06", "net_spin_μB": 0, "structure": "One C lies 0.17 Å beyond the sheet's outer plane of atoms, in line with a site of W along the normal, with 3 Se at 1.93 Å and 1 W at 2.04 Å.", "Bader_charges_e": ["C -0.93"], "one_electron_levels_in_the_gap_eV": {"HSE06": ["1.30 (×2): empty, 60% on W, 37% on Se", "1.88 (×2): empty, 53% on W, 46% on Se"], "r²SCAN+rVV10 with spin–orbit coupling": ["0.69 (×4): empty", "1.20 (×2): empty", "1.32 (×2): empty"]}, "charge_correction_eV": 3.08, "nearest_atoms": ["C 0.00 0.00 1.86", "Se 0.00 1.93 1.85", "Se 1.67 -0.96 1.85", "Se -1.67 -0.96 1.85", "W 0.00 0.00 -0.18", "W -1.62 2.75 0.00", "W 1.57 -2.77 0.00", "W 3.19 0.03 0.00", "W 1.62 2.75 0.00", "W -3.19 0.03 0.00", "W -1.57 -2.77 0.00", "Se 0.00 -3.75 1.70", "Se 3.24 1.87 1.70", "Se -3.24 1.87 1.70"]}, {"charge": 1, "method": "HSE06", "net_spin_μB": 1, "structure": "One C lies 0.05 Å beyond the sheet's outer plane of atoms, in line with a site of W along the normal, with 3 Se at 1.90 and 1.93 (×2) Å and 1 W at 2.05 Å. Of the host's atoms, these have drawn apart: Se–W from 2.51 to 3.00 Å.", "largest_moments_μB": ["W 0.58", "Se 0.07"], "Bader_charges_e": ["C -0.94"], "one_electron_levels_in_the_gap_eV": {"HSE06": ["0.60: up, filled, 60% on W, 37% on Se", "1.49: up, empty, 59% on W, 38% on Se", "1.99 (×2): up, empty, 52% on W, 47% on Se", "1.64: down, empty, 59% on W, 38% on Se", "1.70: down, empty, 59% on W, 39% on Se"], "r²SCAN+rVV10 with spin–orbit coupling": ["0.46: filled", "0.88: empty", "1.01: empty", "1.04: empty", "1.30 (×2): empty"]}, "charge_correction_eV": 0.77, "nearest_atoms": ["C 0.00 0.00 1.72", "Se -1.64 -0.94 1.94", "Se 1.70 -0.90 1.80", "Se 0.07 1.93 1.80", "W 0.06 0.04 -0.33", "W -1.52 -2.69 -0.01", "W -3.10 0.03 -0.01", "W 1.65 -2.73 -0.03", "W -1.55 2.80 -0.03", "Se 0.07 -3.68 1.67", "Se -3.16 1.90 1.67", "W 3.26 0.07 -0.03", "W 1.69 2.80 -0.04", "Se 3.30 1.91 1.66"]}, {"charge": 0, "method": "HSE06", "net_spin_μB": 2, "structure": "One C lies 1.66 Å from the sheet's middle plane, in line with a site of W along the normal, with 3 Se at 1.92 Å and 1 W at 2.07 Å. Of the host's atoms, these have drawn apart: Se–W from 2.51 to 2.99 Å (×3).", "largest_moments_μB": ["W 1.09", "Se 0.06", "Se 0.06", "Se 0.06"], "Bader_charges_e": ["C -0.93"], "one_electron_levels_in_the_gap_eV": {"HSE06": ["0.86 (×2): up, filled, 60% on W, 37% on Se", "1.95 (×2): down, empty, 57% on W, 41% on Se"], "r²SCAN+rVV10 with spin–orbit coupling": ["0.67 (×2): filled", "1.28 (×2): empty"]}, "nearest_atoms": ["C 0.00 0.00 1.61", "Se 0.00 1.90 1.85", "Se 1.65 -0.95 1.85", "Se -1.65 -0.95 1.85", "W 0.00 0.00 -0.46", "W 3.18 -0.01 -0.05", "W 1.58 2.76 -0.05", "W -1.60 -2.75 -0.05", "W -1.59 2.76 -0.05", "W 1.60 -2.75 -0.05", "W -3.18 -0.01 -0.05", "Se 3.21 1.85 1.64", "Se 0.00 -3.71 1.64", "Se -3.21 1.85 1.64"], "next_states_found": [{"higher_by_eV": {"HSE06": 0.19}, "net_spin_μB": 0, "structure": "One C lies 0.05 Å beyond the sheet's outer plane of atoms, in line with a site of W along the normal, with 3 Se at 1.88 and 1.94 (×2) Å and 1 W at 2.05 Å. Of the host's atoms, these have drawn apart: Se–W from 2.51 to 3.09 Å."}]}, {"charge": -1, "method": "HSE06", "net_spin_μB": 1, "structure": "One C lies 1.68 Å from the sheet's middle plane, in line with a site of W along the normal, with 3 Se at 1.90 and 1.93 (×2) Å and 1 W at 2.08 Å. Of the host's atoms, these have drawn apart: Se–W from 2.51 to 2.99 Å (×2) and Se–W from 2.51 to 3.08 Å.", "largest_moments_μB": ["W 0.57"], "Bader_charges_e": ["C -0.92"], "one_electron_levels_in_the_gap_eV": {"HSE06": ["1.07: up, filled, 60% on W, 39% on Se", "1.18: up, filled, 58% on W, 40% on Se", "1.25: down, filled, 59% on W, 40% on Se", "1.98: down, empty, 56% on W, 43% on Se"], "r²SCAN+rVV10 with spin–orbit coupling": ["0.73: filled", "0.84: filled", "0.94: filled", "1.31: empty"]}, "charge_correction_eV": 0.79, "nearest_atoms": ["C 0.00 0.00 1.63", "Se 0.00 1.86 2.02", "Se 1.62 -1.01 1.83", "Se -1.62 -1.01 1.83", "W 0.00 0.02 -0.45", "W 1.47 2.60 -0.05", "W -1.47 2.60 -0.05", "W 3.16 -0.10 -0.05", "W -3.16 -0.10 -0.05", "W 1.59 -2.83 -0.04", "Se 3.18 1.78 1.63", "Se -3.18 1.78 1.63", "W -1.59 -2.83 -0.04", "Se 0.00 -3.79 1.65"]}], "lowest_neutral_shapes_of_the_search": [{"method": "r²SCAN+rVV10, roughly, in the small cell", "above_the_lowest_eV": 0.0, "net_spin_μB": 2, "structure": "One C lies 1.68 Å from the sheet's middle plane, in line with a site of W along the normal, with 3 Se at 1.93 Å and 1 W at 2.07 Å. Of the host's atoms, these have drawn apart: Se–W from 2.52 to 3.00 Å (×2) and Se–W from 2.52 to 3.01 Å."}, {"method": "r²SCAN+rVV10, roughly, in the small cell", "above_the_lowest_eV": 0.05, "net_spin_μB": 0, "structure": "One C lies 0.05 Å beyond the sheet's outer plane of atoms, in line with a site of W along the normal, with 3 Se at 1.88 and 1.96 (×2) Å and 1 W at 2.06 Å. Of the host's atoms, these have drawn apart: Se–W from 2.52 to 3.14 Å."}, {"method": "r²SCAN+rVV10, roughly, in the small cell", "above_the_lowest_eV": 0.81, "net_spin_μB": 0, "structure": "One C lies 0.96 Å beyond the sheet's outer plane of atoms, bridging two atoms, with 2 Se at 1.91 Å and 1 W at 2.64 Å."}, {"method": "r²SCAN+rVV10, roughly, in the small cell", "above_the_lowest_eV": 1.42, "net_spin_μB": 0, "structure": "One C lies 1.81 Å beyond the sheet's outer plane of atoms, in line with a site of Se along the normal, with 1 Se at 1.81 Å."}], "the_same_neutral_atoms_as_another_defect": {"lower_by_eV": {"HSE06": 2.77, "r²SCAN+rVV10": 2.87}, "method": "HSE06", "net_spin_μB": 0, "structure": "One Se lies 1.02 Å outwards and 0.57 Å sideways from a site of Se, with 1 C at 1.82 Å and 1 W at 2.83 Å. From it, that site's other neighbours are 2 W at 3.54 Å. One C lies 0.61 Å inwards and 0.22 Å sideways from a site of Se, with 1 Se at 1.82 Å and 3 W at 2.08 (×2) and 2.18 Å."}, "run_times": ["r²SCAN+rVV10 single point in our DFT code (48 atoms): 22 s on 4 vCPUs (AMD EPYC).", "r²SCAN+rVV10 rough relaxations of the search, up to eight in turn, in our DFT code, 17 runs (49 atoms): 78 to 1,203 s each on 4 vCPUs (AMD EPYC 9755).", "relaxations with a learned potential, and not DFT (49 atoms): 6 s on one shared H100.", "r²SCAN+rVV10 single point in our DFT code, 7 runs (108 to 109 atoms): 70 to 212 s each on 16 vCPUs (AMD EPYC 9755, Intel Xeon, Intel Xeon 6975P-C).", "r²SCAN+rVV10 relaxation in our DFT code, 11 runs (109 atoms): 129 to 541 s each on 16 vCPUs (AMD EPYC 9755, Intel Xeon 6975P-C).", "HSE06 single point in our DFT code (108 atoms): 206 s on 16 vCPUs (Intel Xeon).", "HSE06 relaxation in our DFT code, 14 runs (109 atoms): 14 to 48 s each on one H100.", "r²SCAN+rVV10 search for a lower electronic state in our DFT code, 7 runs (109 atoms): 444 to 950 s each on 16 vCPUs (AMD EPYC 9755).", "HSE06 search for a lower electronic state in our DFT code, 7 runs (109 atoms): 38 to 64 s each on one H100.", "screened hybrid single point in our DFT code (108 atoms): 26 s on one H100.", "screened hybrid single point with a search for a lower electronic state in our DFT code, 5 runs (109 atoms): 48 to 105 s each on one H100.", "rev-vdW-DF2 single point in our DFT code (108 atoms): 39 s on 16 vCPUs (Intel Xeon).", "rev-vdW-DF2 relaxation with a search for a lower electronic state in our DFT code, 5 runs (109 atoms): 115 to 458 s each on 16 vCPUs (AMD EPYC 9755).", "r²SCAN+rVV10 spin–orbit single point in our DFT code (108 atoms): 21 s on one H100.", "r²SCAN+rVV10 spin–orbit single point with a search for a lower electronic state in our DFT code, 5 runs (109 atoms): 21 to 45 s each on one H100."]}